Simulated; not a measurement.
{"formula": "ZnInGaO4", "crystal": "ordered InGaZnO4", "space_group": "R3m", "property": "how much a point defect lowers the lattice thermal conductivity", "of": {"defect": "Be on Ga's site", "site": "3a (0, 0, 0.4313)", "charge": -1, "unpaired_electrons": 0, "guest's_distance_from_that_site_in_r²SCAN_Å": 0.4, "masses_amu": {"Be": 9.0, "Ga": 69.7}, "1e20_per_cm3_as_percent_of_the_atoms": 0.12}, "series": ["Defects on Ga's site in ordered InGaZnO4, at a charge of −1, as scatterers of heat", "Be on Ga's site in ordered InGaZnO4, at each charge, as a scatterer of heat", "Be on Ga's site in different crystals, at a charge of −1, as a scatterer of heat"], "method": {"programs": "VASP 6.6.1 for the forces, phono3py 4.13 for three-phonon scattering and the Boltzmann equation, FourPhonon 1.3 for four-phonon scattering, and our own scripts for the sum over the three lowest branches, isotope scattering (by Tamura's formula), relaxations, force constants and T-matrix", "steps": ["The defect's spin and starting structure were taken from a separate search of ours in VASP, among several structures. By that search's energies in r²SCAN, set against HSE06's band edges, this is its stable charge for Fermi levels from 1.49 to 3.03 eV above the valence-band top, in a gap of 3.03 eV.", "It was relaxed in r²SCAN in supercells of 63 and 175 sites, and from r²SCAN's structure in HSE06 and in PBEsol in 63, each at that method's own lattice constants, in a uniform background charge. Its distances and stretching constants are given for the large supercell in r²SCAN, and for the small one in the other two.", "In each of those, force constants were calculated for the guest and its first neighbours, and for any far-moved or spin-bearing atoms and their neighbours, by moves of ±0.02 Å, with symmetry used for equivalent atoms. In r²SCAN's small supercell that was done for the nearest 17 atoms, out to about the second neighbours, and every method takes the outer ones' part from there. HSE06 and PBEsol take the change from the small supercell to the large one from r²SCAN. Further out, to about 9 Å, the change in the force constants comes from the defect's strain and the pure crystal's third-order constants.", "Each phonon's rate of scattering is the T-matrix's, which holds to all orders for one defect in an endless crystal (after Mingo and others, 2010). It's averaged over the defect's orientations, multiplied by the concentration, and added to the phonon's other rates. A rate that is given for a frequency is a weighted mean over the phonons within about 12% of it, each scaled to it as the fourth power (or within about 20% and as the square, for the pure crystal's). So near a sharp resonance it can be far from the rate at that very frequency. Mass and bonds interfere, so their separate parts don't add up to the whole. A resonance here is a frequency at which one scattering channel's phase shift rises through an odd multiple of π/2, where that channel scatters as strongly as it can. It may be sharp or very broad, and is counted only if the shift goes on by at least 0.1π before it falls back. The shifts are found with the crystal's spectrum smoothed over about 0.2% of its highest frequency, so a resonance that needs a sharper feature of that spectrum, such as a flat band's edge, isn't counted. In 200 tests on coarser grids of frequencies and wavevectors, 96% gave the same result within 3%. In the others the lowest resonance moved by up to 60%, or was found on only one grid.", "The pure crystal was relaxed in each method, at 0 K and with no thermal expansion. HSE06's was relaxed in r²SCAN with the hybrid's change in the forces and stress added, as found in a supercell of 63 atoms.", "Its harmonic force constants come from moving each atom by ±0.02 Å, in r²SCAN in a supercell of 224 atoms. HSE06's and PBEsol's are those, plus the method's own difference from r²SCAN in 63 atoms. Each supercell has one k-point, away from Γ, and a cutoff of 420 eV. The dipoles' long-range part has VASP's Born charges in PBEsol, and the electronic permittivity in r²SCAN from our DFT code. It's multiplied by 1.07 in HSE06 and 0.89 in PBEsol, as fitted to their distant force constants.", "Its third- and fourth-order constants were fitted to the forces in small, randomly shaken supercells, in r²SCAN and in PBEsol. HSE06 has no fit of its own. It takes r²SCAN's, with the third order multiplied by 0.97, the ratio of the two methods' cubic forces in one shaken supercell.", "The conductivity is the lattice's alone, with three-phonon, four-phonon and natural isotope scattering, and is a mean over directions unless one is named. Relaxation times were summed over a mesh of 4,761 wavevectors, except in the three lowest branches, which our own script summed over 6,000 distinct ones that crowd towards Γ. There the three- and four-phonon rates are interpolated, with the three-phonon ones near Γ calculated on meshes two and four times as fine. For longer waves than were calculated, both are taken to fall as the square of the frequency. What the full solution of the Boltzmann equation adds to the relaxation times' result was taken from a mesh of 729 wavevectors, and the tunnelling between branches was added."], "known_error": "This method missed our pass mark against measurements at 300 K. For 11 impurities that give few free carriers, r²SCAN's added thermal resistivity is typically off by a factor of 1.6, either way, where the mark was 1.5. The worst three are off by 2.5 to 3, and the conductivity itself typically by 22%. Of 21 pairs of their samples that differ clearly, 15 are in the right order. A twelfth impurity gave no result. No oxide is in that check. It's much worse for dopants that give free carriers. For five in Si, 3C-SiC and GaN, the measured added resistivity is typically four times r²SCAN's, and can be far more, probably because the carriers' own scattering is left out. So these values aren't those of a crystal with that many free carriers. The change in the force constants is cut off beyond the nearest atoms, in every method alike. Against r²SCAN's own forces for a frozen sound wave, on ten dopants, that put the bonds' part of the scattering off by about 10% in the middle of the acoustic band, and by a typical factor of 1.5 (2.7 at worst) at the lowest frequencies tested, either way. Against published calculations of 12 defects, r²SCAN's added resistivity is within 40% for nine. For three shallow dopants it's about two to four times smaller than theirs, which we haven't explained."}, "results": {"r²SCAN": {"mean_conductivity_at_300_K_without_free_carriers_W_per_m_K": {"pure": 24.6, "1e17 per cm³": 24.6, "1e18 per cm³": 24.6, "1e19 per cm³": 24.2, "1e20 per cm³": 21.1, "1e21 per cm³": 12.9}, "defects_per_cm3_that_lower_it_by": {"a tenth": 6.3e+19, "half": "over 1e21"}, "with_1e20_defects_per_cm3": {"fall_at_300_K_percent": 14, "added_thermal_resistivity_at_300_K_m_K_per_kW": 6.8, "conductivity_at_300_K_with_part_of_the_scattering_W_per_m_K": {"the change of mass alone": 23.9, "the change of the bonds alone": 21.2}, "other_conductivities_W_per_m_K": {"across c, at 300 K": {"pure": 27.8, "with_defects": 23.4}, "along c, at 300 K": {"pure": 18.2, "with_defects": 16.5}, "at 200 K": {"pure": 43.5, "with_defects": 34.4}, "at 400 K": {"pure": 17.2, "with_defects": 15.4}, "at 600 K": {"pure": 10.6, "with_defects": 9.87}, "with boundaries that limit free paths to 20 nm, at 300 K": {"pure": 5.76, "with_defects": 4.95}, "with boundaries that limit free paths to 100 nm, at 300 K": {"pure": 10.4, "with_defects": 8.51}, "with boundaries that limit free paths to 1000 nm, at 300 K": {"pure": 17.0, "with_defects": 13.9}}, "below_which_half_of_the_heat_is_carried_by_relaxation_times_at_300_K": {"frequency_THz": {"pure": 1.7}, "free_path_nm": {"pure": 180}}, "mean_scattering_rates_of_phonons_at_300_K_per_ns": {"0.5 THz": {"by_the_defects": 0.024, "by_their_mass_alone": 0.0044, "by_their_bonds_alone": 0.02, "in_the_pure_crystal": 1.8}, "1 THz": {"by_the_defects": 0.36, "by_their_mass_alone": 0.068, "by_their_bonds_alone": 0.29, "in_the_pure_crystal": 8.0}, "1.5 THz": {"by_the_defects": 2.4, "by_their_mass_alone": 0.36, "by_their_bonds_alone": 1.9, "in_the_pure_crystal": 21}, "2 THz": {"by_the_defects": 6.2, "by_their_mass_alone": 0.86, "by_their_bonds_alone": 6.4, "in_the_pure_crystal": 37}, "3 THz": {"by_the_defects": 47, "by_their_mass_alone": 1.4, "by_their_bonds_alone": 46, "in_the_pure_crystal": 130}, "4 THz": {"by_the_defects": 72, "by_their_mass_alone": 3.7, "by_their_bonds_alone": 74, "in_the_pure_crystal": 170}}}, "lowest_resonance": {"frequency_THz": 3.9}, "the_guest's_neighbours": [{"to": "1 O", "distance_Å": 1.62, "stretching_constant_eV_per_Å2": 6.4}, {"to": "3 O", "distance_Å": 1.74, "stretching_constant_eV_per_Å2": 0.8}, {"to": "1 O", "distance_Å": 3.17, "stretching_constant_eV_per_Å2": -0.8}], "Ga's_neighbours_in_the_pure_crystal": [{"to": "3 O", "distance_Å": 1.92, "stretching_constant_eV_per_Å2": 7.7}, {"to": "1 O", "distance_Å": 1.95, "stretching_constant_eV_per_Å2": 5.6}, {"to": "1 O", "distance_Å": 1.97, "stretching_constant_eV_per_Å2": 5.3}], "principal_stiffnesses_against_moving_that_atom_alone_eV_per_Å2": {"Be": [9.2, 9.2, 13.6], "Ga in the pure crystal": [17.6, 20.7, 20.7]}}, "HSE06": {"mean_conductivity_at_300_K_without_free_carriers_W_per_m_K": {"pure": 25.5, "1e17 per cm³": 25.5, "1e18 per cm³": 25.4, "1e19 per cm³": 25.0, "1e20 per cm³": 22.0, "1e21 per cm³": 13.7}, "defects_per_cm3_that_lower_it_by": {"a tenth": 6.5e+19, "half": "over 1e21"}, "with_1e20_defects_per_cm3": {"fall_at_300_K_percent": 14, "added_thermal_resistivity_at_300_K_m_K_per_kW": 6.3, "conductivity_at_300_K_with_part_of_the_scattering_W_per_m_K": {"the change of mass alone": 24.7, "the change of the bonds alone": 22.0}, "other_conductivities_W_per_m_K": {"across c, at 300 K": {"pure": 28.7, "with_defects": 24.4}, "along c, at 300 K": {"pure": 19.1, "with_defects": 17.2}, "at 200 K": {"pure": 44.8, "with_defects": 35.6}, "at 400 K": {"pure": 17.8, "with_defects": 15.9}, "at 600 K": {"pure": 11.0, "with_defects": 10.3}, "with boundaries that limit free paths to 20 nm, at 300 K": {"pure": 5.88, "with_defects": 5.08}, "with boundaries that limit free paths to 100 nm, at 300 K": {"pure": 10.7, "with_defects": 8.79}, "with boundaries that limit free paths to 1000 nm, at 300 K": {"pure": 17.4, "with_defects": 14.3}}, "below_which_half_of_the_heat_is_carried_by_relaxation_times_at_300_K": {"frequency_THz": {"pure": 1.7}, "free_path_nm": {"pure": 180}}, "mean_scattering_rates_of_phonons_at_300_K_per_ns": {"0.5 THz": {"by_the_defects": 0.022, "by_their_mass_alone": 0.0041, "by_their_bonds_alone": 0.018, "in_the_pure_crystal": 1.7}, "1 THz": {"by_the_defects": 0.32, "by_their_mass_alone": 0.063, "by_their_bonds_alone": 0.25, "in_the_pure_crystal": 8.2}, "1.5 THz": {"by_the_defects": 2.0, "by_their_mass_alone": 0.34, "by_their_bonds_alone": 1.5, "in_the_pure_crystal": 20}, "2 THz": {"by_the_defects": 5.6, "by_their_mass_alone": 0.8, "by_their_bonds_alone": 5.9, "in_the_pure_crystal": 35}, "3 THz": {"by_the_defects": 48, "by_their_mass_alone": 1.1, "by_their_bonds_alone": 48, "in_the_pure_crystal": 120}, "4 THz": {"by_the_defects": 68, "by_their_mass_alone": 3.6, "by_their_bonds_alone": 71, "in_the_pure_crystal": 170}}}, "lowest_resonance": {"frequency_THz": 2.5}, "the_guest's_neighbours": [{"to": "1 O", "distance_Å": 1.61}, {"to": "3 O", "distance_Å": 1.76}, {"to": "1 O", "distance_Å": 3.07}], "Ga's_neighbours_in_the_pure_crystal": [{"to": "3 O", "distance_Å": 1.91, "stretching_constant_eV_per_Å2": 7.0}, {"to": "2 O", "distance_Å": 1.96, "stretching_constant_eV_per_Å2": 4.8}], "principal_stiffnesses_against_moving_that_atom_alone_eV_per_Å2": {"Be": [9.2, 9.2, 14.0], "Ga in the pure crystal": [17.0, 20.2, 20.2]}}, "PBEsol": {"mean_conductivity_at_300_K_without_free_carriers_W_per_m_K": {"pure": 23.3, "1e17 per cm³": 23.3, "1e18 per cm³": 23.3, "1e19 per cm³": 22.9, "1e20 per cm³": 20.0, "1e21 per cm³": 12.3}, "defects_per_cm3_that_lower_it_by": {"a tenth": 6.1e+19, "half": "over 1e21"}, "with_1e20_defects_per_cm3": {"fall_at_300_K_percent": 14, "added_thermal_resistivity_at_300_K_m_K_per_kW": 7.2, "conductivity_at_300_K_with_part_of_the_scattering_W_per_m_K": {"the change of mass alone": 22.6, "the change of the bonds alone": 20.0}, "other_conductivities_W_per_m_K": {"across c, at 300 K": {"pure": 26.2, "with_defects": 22.0}, "along c, at 300 K": {"pure": 17.5, "with_defects": 15.8}, "at 200 K": {"pure": 41.0, "with_defects": 32.4}, "at 400 K": {"pure": 16.3, "with_defects": 14.5}, "at 600 K": {"pure": 10.2, "with_defects": 9.45}, "with boundaries that limit free paths to 20 nm, at 300 K": {"pure": 5.48, "with_defects": 4.69}, "with boundaries that limit free paths to 100 nm, at 300 K": {"pure": 9.81, "with_defects": 8.01}, "with boundaries that limit free paths to 1000 nm, at 300 K": {"pure": 16.0, "with_defects": 13.1}}, "below_which_half_of_the_heat_is_carried_by_relaxation_times_at_300_K": {"frequency_THz": {"pure": 1.6}, "free_path_nm": {"pure": 190}}, "mean_scattering_rates_of_phonons_at_300_K_per_ns": {"0.5 THz": {"by_the_defects": 0.025, "by_their_mass_alone": 0.0048, "by_their_bonds_alone": 0.02, "in_the_pure_crystal": 1.9}, "1 THz": {"by_the_defects": 0.39, "by_their_mass_alone": 0.074, "by_their_bonds_alone": 0.31, "in_the_pure_crystal": 8.4}, "1.5 THz": {"by_the_defects": 2.7, "by_their_mass_alone": 0.39, "by_their_bonds_alone": 2.1, "in_the_pure_crystal": 22}, "2 THz": {"by_the_defects": 8.6, "by_their_mass_alone": 0.9, "by_their_bonds_alone": 9.4, "in_the_pure_crystal": 40}, "3 THz": {"by_the_defects": 43, "by_their_mass_alone": 1.8, "by_their_bonds_alone": 41, "in_the_pure_crystal": 120}, "4 THz": {"by_the_defects": 70, "by_their_mass_alone": 5.4, "by_their_bonds_alone": 72, "in_the_pure_crystal": 190}}}, "lowest_resonance": {"frequency_THz": 3.7}, "the_guest's_neighbours": [{"to": "1 O", "distance_Å": 1.62}, {"to": "3 O", "distance_Å": 1.75}, {"to": "1 O", "distance_Å": 3.1}], "Ga's_neighbours_in_the_pure_crystal": [{"to": "3 O", "distance_Å": 1.91, "stretching_constant_eV_per_Å2": 6.9}, {"to": "1 O", "distance_Å": 1.96, "stretching_constant_eV_per_Å2": 5.1}, {"to": "1 O", "distance_Å": 1.97, "stretching_constant_eV_per_Å2": 4.8}], "principal_stiffnesses_against_moving_that_atom_alone_eV_per_Å2": {"Be": [9.4, 9.4, 13.2], "Ga in the pure crystal": [16.3, 19.0, 19.0]}}}, "agreement": "At 300 K, 1e20 of these defects per cm³ lower the mean conductivity by 14% in r²SCAN, 14% in HSE06 and 14% in PBEsol. So the methods agree closely on the added resistivity, whose largest value is 1.15 times the smallest. Beside that of the Ga that it replaces, the guest's mean stiffness is 46% lower in r²SCAN, 43% lower in HSE06 and 41% lower in PBEsol. In every method the change of the bonds alone scatters more than that of mass. The lowest resonance is at 3.9 THz in r²SCAN, 2.5 THz in HSE06 and 3.7 THz in PBEsol.", "structure": {"host": {"cell_in_Å": {"r²SCAN": {"a": 3.317, "c": 25.809}, "HSE06": {"a": 3.313, "c": 25.837}, "PBEsol": {"a": 3.317, "c": 25.791}}, "sites_in_r²SCAN": [["Zn", "3a", 0.0, 0.0, -0.0004], ["In", "3a", 0.0, 0.0, 0.2153], ["Ga", "3a", 0.0, 0.0, 0.4313], ["O", "3a", 0.0, 0.0, 0.0973], ["O", "3a", 0.0, 0.0, 0.3548], ["O", "3a", 0.0, 0.0, 0.507], ["O", "3a", 0.0, 0.0, 0.9232]], "starting_structure": "a calculated one from the Materials Project"}, "the_guest's_place_in_r²SCAN_as_fractions_of_the_cell": [0.0, 0.0, 0.447], "nearby_atoms_in_r²SCAN_in_Å_from_the_guest_with_x_along_a_and_y_in_the_plane_of_a_and_b": [["Be", 0.0, 0.0, 0.0], ["O", 0.0, 0.0, 1.62], ["O", -1.45, 0.84, -0.47], ["O", 0.0, -1.67, -0.47], ["O", 1.45, 0.84, -0.47], ["O", 0.0, 0.0, -3.17], ["Ga", 1.59, -2.78, -0.41], ["Ga", 1.61, 2.77, -0.41], ["Ga", -1.61, 2.77, -0.41], ["Ga", 3.2, 0.01, -0.41], ["Ga", -3.2, 0.01, -0.41], ["Ga", -1.59, -2.78, -0.41], ["In", -1.65, 0.95, 2.67], ["In", 0.0, -1.9, 2.67], ["In", 1.65, 0.95, 2.67], ["Zn", -1.64, 0.95, -2.93], ["Zn", 0.0, -1.89, -2.93], ["Zn", 1.64, 0.95, -2.93]]}, "notes": {"on all the methods": ["These values are for this defect alone, spread at random, with no clusters or precipitates. The higher concentrations may be far more than the crystal can dissolve.", "A charged defect comes with free carriers or with other defects that balance its charge, and their own scattering is left out, as is any heat that carriers conduct. For a shallow dopant, the free carriers can scatter more than the dopant does.", "The charge's pull on the ions is included only within the supercell. In 16 tests in r²SCAN, carrying it on to 11 Å by Coulomb's law typically raised the added resistivity by about 10% (from −4 to +21%), so it's probably a little low here, unless other charges screen that pull. The rates at the lowest frequencies typically rose by half, and at most nearly threefold, while some others fell. In 56 more tests it moved the lowest resonance by over 10% in about a tenth, and at most by a factor of two.", "In r²SCAN the defect has less symmetry in the small supercell than in the large one. So where HSE06 and PBEsol split neighbours or stiffnesses that are alike in r²SCAN, that's probably their small supercell's doing.", "Spin–orbit coupling is left out.", "In r²SCAN, the added resistivity at 1e20 per cm³ changes by 0.14% without the finest mesh of wavevectors, by relaxation times, and by 0.4% if the second neighbours' own force constants come from the strain alone.", "The real material's atoms are disordered, which scatters phonons strongly. This ordered model conducts much better, so a defect lowers its conductivity by a larger share.", "The pure crystal's own force constants and scattering rates were calculated once beforehand, in 1,491 core-hours, which the runs below leave out.", "VASP prints its BRMIX warning once in a charged cell's first, rough run, since that starts from neutral atoms' density. That one is harmless."]}, "run_times": ["r²SCAN relaxation in VASP (63 atoms): 1,588 s on 16 vCPUs (AMD EPYC).", "r²SCAN force constants in VASP, 3 runs (63 atoms): 722 to 5,853 s each on 16 vCPUs (AMD EPYC, Intel Xeon).", "the change in the force constants, and the supercell's stability, 4 runs: 2 to 3 s each on 4 vCPUs (AMD EPYC).", "r²SCAN relaxation in VASP, 2 runs (175 atoms): 961 to 2,882 s each on 32 vCPUs (AMD EPYC).", "r²SCAN force constants in VASP, 5 runs (175 atoms): 2,165 to 3,458 s each on 32 vCPUs (AMD EPYC, Intel Xeon).", "the T-matrix, and the Boltzmann equation in phono3py, 3 runs: 206 to 251 s each on 16 vCPUs (AMD EPYC, Intel Xeon).", "the scattering's phase shifts, for any resonances, 3 runs: 77 to 89 s each on 16 vCPUs (Intel Xeon).", "HSE06 relaxation in VASP (63 atoms): 1,406 s on 16 vCPUs (AMD EPYC).", "HSE06 force constants in VASP, 7 runs (63 atoms): 1,490 to 2,425 s each on 16 vCPUs (AMD EPYC, Intel Xeon).", "PBEsol relaxation in VASP (63 atoms): 328 s on 16 vCPUs (Intel Xeon).", "PBEsol force constants in VASP (63 atoms): 1,488 s on 16 vCPUs (Intel Xeon)."]}